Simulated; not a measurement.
{"formula": "C26H28CoN4O12", "space_group": "P-1", "property": "relaxed structure and formation energy", "method": {"name": "r²SCAN+rVV10", "program": "dft", "known_error": "On molecular and organic crystals with hydrogen in our tests, none with a Hubbard U, it put 14 formation energies 0.1 eV per atom below their measured enthalpies, and made volumes 5% too small, on average. Its competing phases and elements may have used one too. Put on one zero, their energies agreed within 0.13 meV per atom in nine of ten, but about one magnetic run in fifty ended in another state."}, "notes": ["The hull is built from a list of measured and predicted phases of these elements, in the same method. Most of those were relaxed by a learned potential and then loosely by DFT, which in a few left the potential's cell as it was.", "In our tests the cohesive energies of 22 transition metals missed by 0.4 eV per atom on average, and a compound carries its elements' errors in proportion.", "The formation energy leaves out zero-point energy, which matters with so much hydrogen.", "An organic compound can lie far above the hull and still keep, since its bonds change only over high barriers.", "The groups are judged by their atoms' distances, and leave out bonds to metals.", "A label such as N1 counts that element's sites, in the structure's order.", "The formation energy is relative to N₂ molecules, H₂ molecules, ferromagnetic fcc Co (lower in r²SCAN+rVV10 than its usual form), graphite and O₂ molecules.", "Our list of phases has no other structure of this formula, so none was compared.", "Without a U, the gap in r²SCAN+rVV10 of a compound with moments on an open d shell can be several times too narrow.", "r²SCAN+rVV10 can choose the wrong magnetic order, or give one to a crystal that really has none."], "caution": "Some of these results are doubtful; see the notes after them.", "structure": {"cell": {"a": 6.313, "b": 9.459, "c": 11.977, "alpha": 76.34, "beta": 76.3, "gamma": 89.76}, "sites": [["N", "2i", 0.1058, 0.2177, 0.9559], ["N", "2i", 0.2616, 0.4203, 0.966], ["H", "2i", -0.0048, 0.4802, 0.4076], ["H", "2i", 0.0706, 0.8847, 0.288], ["H", "2i", 0.0944, 0.945, 0.6406], ["H", "2i", 0.127, 0.2785, 0.769], ["H", "2i", 0.1531, 0.2456, 0.1204], ["H", "2i", 0.1912, 0.7196, 0.3409], ["H", "2i", 0.323, 0.5334, 0.7821], ["H", "2i", 0.348, 0.9973, 0.0973], ["H", "2i", 0.3077, 0.4976, 0.1071], ["H", "2i", 0.3536, 0.8862, 0.2856], ["H", "2i", 0.3579, 0.9005, 0.0047], ["H", "2i", 0.331, 0.2497, 0.2739], ["H", "2i", 0.3585, 0.6292, 0.97], ["H", "2i", 0.4925, 0.7085, 0.4113], ["Co", "1a", 0, 0, 0], ["C", "2i", 0.1607, 0.3092, 0.8443], ["C", "2i", 0.1686, 0.2877, 0.0268], ["C", "2i", 0.1921, 0.8369, 0.3342], ["C", "2i", 0.2248, 0.3756, 0.4613], ["C", "2i", 0.2367, 0.8831, 0.6202], ["C", "2i", 0.2582, 0.4356, 0.849], ["C", "2i", 0.2779, 0.8337, 0.5164], ["C", "2i", 0.3314, 0.9044, 0.808], ["C", "2i", 0.3777, 0.854, 0.6951], ["C", "2i", 0.3785, 0.516, 0.012], ["C", "2i", 0.4042, 0.2797, 0.4337], ["C", "2i", 0.4404, 0.227, 0.3322], ["C", "2i", 0.4577, 0.7515, 0.4893], ["O", "2i", 0.1155, 0.4161, 0.3794], ["O", "2i", 0.1601, 0.971, 0.8325], ["O", "2i", 0.134, 0.868, 0.4481], ["O", "2i", 0.1866, 0.4173, 0.5541], ["O", "2i", 0.2635, 0.9274, 0.0747], ["O", "2i", 0.4667, 0.8735, 0.8722]], "relaxed_in": "r²SCAN+rVV10", "before_relaxation": {"source": "a measured one from the Crystallography Open Database", "space_group": "P-1", "cell": {"a": 6.519, "b": 9.411, "c": 12.178, "alpha": 79.36, "beta": 77.54, "gamma": 89.23}, "sites": [["N", "2i", 0.1201, 0.2138, 0.9523], ["N", "2i", 0.274, 0.416, 0.9621], ["H", "2i", 0.0271, 0.4666, 0.4056], ["H", "2i", 0.103, 0.8829, 0.2907], ["H", "2i", 0.1181, 0.9301, 0.6391], ["H", "2i", 0.1431, 0.2737, 0.7794], ["H", "2i", 0.1714, 0.2572, 0.098], ["H", "2i", 0.2078, 0.739, 0.3353], ["H", "2i", 0.3133, 0.4973, 0.79], ["H", "2i", 0.3177, 0.9969, 0.0918], ["H", "2i", 0.3254, 0.5078, 0.0902], ["H", "2i", 0.3403, 0.8844, 0.2977], ["H", "2i", 0.3401, 0.909, 0.0122], ["H", "2i", 0.3607, 0.2528, 0.2816], ["H", "2i", 0.3673, 0.6147, 0.9719], ["H", "2i", 0.4932, 0.7191, 0.4189], ["Co", "1a", 0, 0, 0], ["C", "2i", 0.1702, 0.2983, 0.8455], ["C", "2i", 0.1852, 0.2887, 0.0197], ["C", "2i", 0.2039, 0.8414, 0.3335], ["C", "2i", 0.2276, 0.3758, 0.4628], ["C", "2i", 0.2387, 0.878, 0.6203], ["C", "2i", 0.2641, 0.4218, 0.8508], ["C", "2i", 0.2849, 0.8316, 0.5158], ["C", "2i", 0.3197, 0.8962, 0.8103], ["C", "2i", 0.3704, 0.8474, 0.6965], ["C", "2i", 0.3849, 0.5162, 0.009], ["C", "2i", 0.4085, 0.2821, 0.4341], ["C", "2i", 0.4512, 0.2326, 0.3317], ["C", "2i", 0.4617, 0.7509, 0.4884], ["O", "2i", 0.126, 0.4174, 0.3822], ["O", "2i", 0.1453, 0.9522, 0.8383], ["O", "2i", 0.1457, 0.868, 0.4469], ["O", "2i", 0.184, 0.4134, 0.557], ["O", "2i", 0.2615, 0.9263, 0.0734], ["O", "2i", 0.4561, 0.8746, 0.8706]]}}, "values": {"formation_energy_eV_per_atom": -0.4, "energy_above_hull_meV_per_atom": 190, "cohesive_energy_eV_per_atom": 4.97, "band_gap_eV": 1.77, "gap_is_direct": false, "least_direct_gap_eV": 1.79, "density_g_per_cm3": 1.59, "volume_Å3_per_atom": 9.5, "magnetic_order": "ferromagnetic", "kind_of_order_is_decided_in_this_method": false, "net_moment_μB_per_formula_unit": 3.0, "covalent_groups_of_non_metals_per_formula_unit": {"C8H10N4": 1, "C9H7O5": 2, "H2O": 2}, "dimensions_of_bonding": 1, "is_polar": false, "nearest_neighbours_Å": {"H–O": 0.98, "H–C": 1.08, "C–O": 1.24, "N–C": 1.32, "C–C": 1.37, "N–Co": 2.07}, "neighbours": {"N1": "2 C at 1.32 and 1.38 Å (106° apart) and 1 Co at 2.07 Å", "N2": "3 C (1 at 1.35, 1 at 1.38 and 1 at 1.45 Å)", "H1 and H11": "1 O at 0.99 to 1.01 Å, facing 1 O at 1.56 to 1.65 Å (O–H···O 166 to 178°)", "H2, H3, H4, H5, H6, H7, H9, H10, H12, H13 and H14": "1 C at 1.08 to 1.09 Å", "H8": "1 O at 0.98 Å, facing 1 O at 1.85 Å (O–H···O 174°)", "Co": "2 N at 2.07 Å and 4 O (2 at 2.10 and 2 at 2.11 Å) [CoN₂O₄ octahedron, angles 86 to 94°]", "C1 and C6": "1 H at 1.08 Å, 1 C at 1.37 Å and 1 N at 1.38 Å (C–C–N 106 to 109°)", "C2": "1 H at 1.08 Å and 2 N at 1.32 and 1.35 Å (N–C–N 111°)", "C3": "3 H at 1.09 Å and 1 O at 1.43 Å", "C4 and C8": "2 O at 1.24 to 1.31 Å (123 to 125° apart) and 1 C at 1.47 to 1.50 Å", "C5, C12 and C13": "1 H at 1.08 Å and 2 C at 1.39 to 1.40 Å (C–C–C 119 to 120°)", "C7": "1 O at 1.35 Å and 2 C at 1.39 and 1.40 Å", "C9 and C11": "3 C at 1.39 to 1.50 Å", "C10": "2 H at 1.09 Å (108° apart), 1 N at 1.45 Å and 1 C at 1.54 Å (N–C–C 110°)", "O1": "1 H at 1.01 Å and 1 C at 1.31 Å", "O2": "1 C at 1.26 Å and 1 Co at 2.10 Å (C–O–Co 127°)", "O3": "2 C at 1.35 and 1.43 Å (117° apart)", "O4 and O6": "1 C at 1.24 to 1.27 Å", "O5": "2 H at 0.98 and 0.99 Å (107° apart) and 1 Co at 2.11 Å"}, "lowest_mixture_of_other_formulas": [{"formula": "(NH4)2CO3·H2O", "space_group": "Pnma", "share_of_atoms": 0.479, "formation_energy_eV_per_atom": -0.855, "structure_is_from": "OQMD"}, {"formula": "C", "share_of_atoms": 0.338}, {"formula": "H2O", "space_group": "R-3", "share_of_atoms": 0.169, "formation_energy_eV_per_atom": -1.067, "structure_is_from": "the Materials Project"}, {"formula": "Co", "share_of_atoms": 0.014}], "energy_above_that_mixture_meV_per_atom": 190}, "measured": ["Measured at 296 K: a = 6.519 Å, b = 9.411 Å, c = 12.178 Å, α = 79.36°, β = 77.54° and γ = 89.23° (Han, Zeitschrift für Kristallographie - New Crystal Structures, 2019; COD 8105798). The relaxed volume is 5.9% smaller. In the measured cell, the relaxed fractional coordinates put every atom but H within 0.20 Å of its measured place, and every H within 0.34 Å. A measured place of H is often rough, above all where it was found with X-rays, which hardly see H and put it too near the atom that it is bonded to."], "notes_on_the_results": {"notes": ["DFT reaches this structure both by itself and after a learned potential has taken the relaxation's first steps. No distortion of lower symmetry was looked for, except any that an order of spins or orbitals brings, so the crystal may be unstable against one.", "The lowest orders that were compared lie within 1 meV per magnetic atom of each other, so in this method the crystal would order only below about 10 K, if at all, unless other pairs of spins couple more strongly.", "Its volume ends 6% smaller than in the measured structure from which it began. The calculation leaves out thermal and zero-point expansion.", "The strongest bonds, judged by their lengths, form chains, and the shortest contact between those is H–O at 1.56 Å. Between atoms other than H it is O–O at 2.57 Å.", "The magnetic order is undecided, since the lowest states are too close to rank with confidence.", "The band gap is indirect, from the zone-boundary point k = (0, 0, 0.5) to the zone-boundary point k = (0.5, 0, 0.5). Both edges of the gap belong to the minority spin. The least direct gap within one spin lies at the zone-boundary point k = (0.5, −0.5, 0). Here k is in the reciprocal axes of the conventional cell."]}, "run_times": {"relaxation_and_ground_state": ["The learned potential PET-OMat, first guess at the structure, which DFT may not use (71 atoms): 53 s on 4 vCPUs (AMD EPYC).", "r²SCAN+rVV10 single point, 14 runs: from 15 s (71 atoms, 16 k-points, light settings) to 41 s (142 atoms, 8 k-points, spin-polarised, light settings) on 16 vCPUs (AMD EPYC), summing to 6.8 min.", "r²SCAN+rVV10 relaxation, 6 runs (spin-polarised): from 39 s (71 atoms, 16 k-points, 2 steps) to 3.0 min (71 atoms, 16 k-points, 19 steps) on 16 vCPUs (AMD EPYC), summing to 11 min.", "r²SCAN+rVV10 single point with band energies, 2 runs (71 atoms, 72 k-points, spin-polarised): 1.9 min (bands at 73 k-points) and 2.3 min (bands at 87 k-points) on 16 vCPUs (AMD EPYC).", "Together these used 5.9 vCPU-hours."]}}